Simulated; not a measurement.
{"formula": "Zr2Fe3Al", "space_group": "R-3m", "property": "magnetocrystalline anisotropy and orbital moments", "method": {"name": "r²SCAN with spin–orbit coupling, in the projected form, by second variation, summed by tetrahedra, without the spins' canting", "program": "dft", "known_error": "On 20 ferromagnetic metals in our tests, given their measured structures and orders, it had the measured easy direction for 16 and the anisotropy constant within a factor of two for 10, but another order can reverse its sign. r²SCAN has no unique form for spins that can tilt. On 60 random magnets with small cells, in the DFT code but with smearing, older PAW data and coarser k-meshes, the spin–orbit part in its multicollinear form, which we trust less, differed from the projected form's by a median of 21%, and had the other sign for 6."}, "notes": ["The anisotropy is for 0 K, and includes the dipolar energy. We haven't tested the orbital moments against measurements.", "The remaining notes are on the crystal's structure and ground state.", "r²SCAN puts the magnetic metals Cr, Fe and Co too low in energy beside many of their compounds, so one that has been made can seem unstable, most of all where that element is among its competing phases.", "r²SCAN can give a metal moments that are too large, or that the real one lacks, and can choose the wrong order."], "caution": "The crystal's structure or ground state is in some doubt; see the notes after the results.", "structure": {"cell": {"a": 5.037, "c": 12.55}, "sites": [["Zr", "6c", 0, 0, 0.378], ["Fe", "9d", 0.5, 0, 0.5], ["Al", "3a", 0, 0, 0]], "relaxed_in": "r²SCAN", "starting_structure": "a calculated one from the Alexandria database"}, "values": {"anisotropy_constant_MJ_per_m3": 0.78, "anisotropy_energy_meV_per_magnetic_atom": 0.15, "easy_axis": "c", "direction_is_clear_of_the_k_point_error": true, "orbital_moments_μB": {"spins along c": {"Zr": -0.016, "Fe": 0.049}, "spins along a": {"Zr": -0.008, "Fe": 0.046}}}, "ground_state": {"method": "r²SCAN", "program": "dft", "energy_above_hull_meV_per_atom": 15, "magnetic_order": "antiferromagnetic"}, "notes_on_the_results": {"notes": ["In the calculated order, spins are parallel out to 4.36 Å, and opposed in all of the Fe–Fe pairs at 4.43 Å and in none at 5.04 Å. The real crystal's pattern can be another.", "Spin–orbit coupling is added to the collinear state by second variation. In r²SCAN the spin moments within atomic spheres are Zr ±0.28, Fe ±2.42 μB.", "The easy axis is c. Spins at right angles to it, along a, cost 0.150 meV per magnetic atom more, so K = 0.78 MJ/m³, to within about 0.02 from the k-points and how they are summed.", "In meV per magnetic atom, the energy along a less that along c is made of +0.238 from spin–orbit coupling in second variation with smearing, −0.007 from removing the smearing and −0.081 from the dipolar fields between the atoms (without a sample's shape). Half the change in each element's spin–orbit energy is Zr −0.006, Fe +0.241, Al +0.001. That splits what two elements cause together equally between them, and would add up to the first part if second order were exact.", "Orbital moments are means over a site's atoms, projected on orthogonalised (Löwdin) atomic orbitals, in second variation, and positive where parallel to the atom's spin.", "The dipolar part is summed over the spin density of the run without spin–orbit coupling. It leaves out each atom's field on itself, taking an atom to be all the points that lie nearest to it. With touching spheres as the atoms, it would be −0.080 meV per magnetic atom, in place of −0.081.", "In its projected form, r²SCAN sees the spin density only along the direction that is being tested, so a tilt of the spins away from that direction has no exchange field. Symmetry lets the spins cant when they lie along some of these directions. The projected form leaves out the energy of that canting, which can exceed the whole anisotropy, and reverse its sign.", "The finest k-mesh has 2,048 points. The directions' energies are summed on it by tetrahedra, which have no smearing but converge more slowly with the k-mesh. The density, the spin and orbital moments and the elements' shares have a Gaussian smearing of 0.1 eV. The PAW data and the cutoff, of 561 eV, are the defaults of the DFT code.", "The remaining notes are on the crystal's structure and ground state.", "The crystal lies 15 meV per atom above another structure of this formula, one from the Materials Project in space group P6_3/mmc."]}, "run_times": {"this_property": ["r²SCAN single point (12 atoms, 256 k-points, spin-polarised): 17 s on 4 vCPUs (Intel Xeon).", "NumPy and SciPy, dipolar sum over the spin density: 4 s on 4 vCPUs (Intel Xeon).", "r²SCAN single point with force-theorem magnetic anisotropy, continued from the converged state (12 atoms, 256 k-points, 2,048-point k-mesh for the non-self-consistent bands, spin-polarised): 4.1 min on 4 vCPUs (Intel Xeon).", "Together these used 18 vCPU-minutes."]}}